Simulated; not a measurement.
{"formula": "YbGeF7", "space_group": "P2_1", "property": "effective masses", "method": {"name": "r²SCAN without spin–orbit coupling or phonons, as the bare bands' conductivity masses, averaged over each edge's carriers at 300 K", "program": "The DFT code and BoltzTraP2 26.3.1"}, "notes": ["A carrier's mass is the harmonic mean over directions.", "The distance to the next band is the least at one k-point, among the states within 0.1 eV of the edge.", "A density-of-states mass is that of one band with both spins which would hold as many carriers.", "Spin–orbit coupling on its heavy atoms can change the masses markedly.", "The moments are held in their order, which a real crystal may have lost at 300 K. Another order, even of nearly the same energy, can halve or double a heavy mass.", "Values are capped at 50 mₑ. A heavier mass is only rough, and the interpolation's noise can make it far too light.", "The remaining notes are on the crystal's structure and ground state.", "r²SCAN binds trivalent Yb too weakly, by about 0.6 eV for each Yb atom beyond its usual error, and divalent YbCl₂ by 0.4, in our tests against measurement. It also puts Yb's filled 4f levels too high, which narrows the gap of a compound of divalent Yb or closes it.", "Beside the open 4f shell of trivalent Ce, Eu or Yb, the gap in r²SCAN usually opens at the 4f levels, and was 4 to 8 times too narrow in our tests on five oxides.", "With spin–orbit coupling a gap in r²SCAN is usually too narrow, so it needn't be nearer the real one than the gap without.", "r²SCAN can choose the wrong magnetic order, or give one to a crystal that really has none."], "caution": "Some of these results are doubtful; see the notes after them.", "structure": {"cell": {"a": 5.736, "b": 5.36, "c": 7.819, "beta": 103.17}, "sites": [["Yb", "2a", 0.1565, 0, 0.1907], ["Ge", "2a", 0.3138, 0.0153, 0.7239], ["F", "2a", 0.0984, 0.768, 0.7077], ["F", "2a", 0.0723, 0.6735, 0.0274], ["F", "2a", 0.0789, 0.2472, 0.6948], ["F", "2a", 0.2783, 0.0071, 0.4904], ["F", "2a", 0.3604, 0.0301, 0.9574], ["F", "2a", 0.4371, 0.3002, 0.2537], ["F", "2a", 0.48, 0.7698, 0.2701]], "relaxed_in": "r²SCAN", "starting_structure": "a guess, made by putting other elements into another crystal's structure, and relaxing or resizing it with learned potentials"}, "values": {"electron_mass_mₑ": "over 50", "electron_masses_by_direction_mₑ": {"along b": "over 50", "at 15° from the normal to the ab plane": "over 50", "at 15° from a": "over 50"}, "electron_density_of_states_mass_mₑ": 21, "effective_density_of_conduction_states_at_300_K_per_cm3": 2.4e+21, "conduction_bottom_at": "Γ", "distance_to_the_next_conduction_band_of_its_spin_eV": 0.0, "distance_to_the_conduction_bottom_of_the_other_spin_eV": 4.61, "hole_mass_mₑ": "over 50", "hole_masses_by_direction_mₑ": {"along b": "over 50", "at 5° from c": "over 50", "at 5° from the normal to the bc plane": "over 50"}, "hole_density_of_states_mass_mₑ": 29, "effective_density_of_valence_states_at_300_K_per_cm3": 3.9e+21, "valence_top_at": "Γ", "distance_to_the_next_valence_band_of_its_spin_eV": 0.0, "distance_to_the_valence_top_of_the_other_spin_eV": 0.94}, "ground_state": {"method": "r²SCAN", "program": "dft", "energy_above_hull_meV_per_atom": 0, "magnetic_order": "ferromagnetic", "kind_of_order_is_decided_in_this_method": false}, "notes_on_the_results": {"notes": ["Electrons, whose edge lies at Γ: 56 mₑ along b, 310 at 15° from the normal to the ab plane and 650 at 15° from a, with a harmonic mean of 130. Their density-of-states mass, that of one band with both spins which would hold as many carriers as all their valleys do, is 20.8 mₑ. At the edge's own wavevector, the next band of its spin lies 0.09 eV higher. Among the states within 0.1 eV of the edge, that vertical distance falls to zero. The other spin's edge lies about 4.61 eV higher.", "Holes, whose edge lies at Γ: 76 mₑ along b, 660 at 5° from c and 1100 at 5° from the normal to the bc plane, with a harmonic mean of 190. Their density-of-states mass, that of one band with both spins which would hold as many carriers as all their valleys do, is 28.9 mₑ. At the edge's own wavevector, the next band of its spin lies 0.03 eV lower. Among the states within 0.1 eV of the edge, that vertical distance falls to zero. The other spin's edge lies about 0.94 eV lower.", "The gap of these bands, 1.16 eV, is well under HSE06's, 6.27, so their edges may be other states than the real ones, or have other shapes.", "A check of the slopes at some points suggests that the interpolation makes the electrons about 10% too light.", "The remaining notes are on the crystal's structure and ground state.", "The magnetic order is undecided, since the lowest states are too close to rank with confidence."], "on_the_method": {"known_error": "We have no test on magnets or on bands as narrow as its electrons' and holes', whose masses depend strongly on the functional, and whose real carriers often hop as small polarons."}}, "run_times": {"this_property": ["r²SCAN single point with band energies, 4 runs (18 atoms, 210 k-points, spin-polarised): from 29 s (bands at 24 k-points) to 2.7 min (bands at 320 k-points) on 16 vCPUs, summing to 5.4 min.", "BoltzTraP2, band interpolation and Boltzmann transport (18 atoms, 8 bands, 73 irreducible k-points): 4 s on 4 vCPUs (Intel Xeon).", "Together these used 87 vCPU-minutes."]}}